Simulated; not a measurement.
{"formula": "CaAc2TlN", "space_group": "P4/mmm", "property": "relaxed structure and formation energy", "method": {"name": "r²SCAN+rVV10", "program": "our DFT code", "known_error": "On compounds with a large volume per atom in our tests, it missed measured formation enthalpies by 0.06 eV per atom and volumes by 1.7% on average."}, "notes": ["A learned potential took the relaxation's first steps, and DFT finished it. No distortion of lower symmetry was looked for, except any that an order of spins or orbitals brings, so the crystal may be unstable against one.", "The values with spin–orbit coupling rest on a further run, with no atom moved. All the others leave it out. In our tests on six compounds, our DFT code and VASP differed by 0.01 eV per atom on average in the coupling's effect on the formation energy.", "The hull is built from a list of measured and predicted phases of these elements, in the same method. Most of those were relaxed by a learned potential and then loosely by DFT, which in a few left the potential's cell as it was.", "Without spin–orbit coupling, which lowers free atoms of Tl, Pb, Bi and Po, the cohesive energy is too high.", "The states at the Fermi level are averaged over about 0.1 eV.", "The formation energy is relative to fcc Ca, fcc Ac, hcp Tl and N₂ molecules.", "Our list of phases has no other structure of this formula, so none was compared.", "Actinium has no stable isotope, so this crystal is radioactive."], "values": {"formation_energy_eV_per_atom": -0.886, "energy_above_hull_meV_per_atom": 0, "cohesive_energy_eV_per_atom": 4.29, "band_gap_eV": 0.0, "states_at_fermi_level_per_eV_per_atom": 0.18, "unenhanced_sommerfeld_coefficient_mJ_per_K2_per_mol_of_atoms": 0.44, "density_g_per_cm3": 8.4, "volume_Å3_per_atom": 28.18, "magnetic_order": "none", "formation_energy_with_spin_orbit_eV_per_atom": -0.908, "band_gap_with_spin_orbit_eV": 0.0, "states_at_fermi_level_with_spin_orbit_per_eV_per_atom": 0.23, "dimensions_of_bonding": 3, "is_polar": false, "nearest_neighbours_Å": {"Ca–N": 2.48, "Ac–N": 2.67, "Ac–Tl": 3.64}, "neighbours": {"Ca": "2 N at 2.48 Å (180° apart), 8 Ac at 3.64 Å and 4 Tl at 3.77 Å", "Ac": "2 N at 2.67 Å (180° apart), 4 Ca at 3.64 Å, 4 Tl at 3.64 Å and 4 Ac at 3.77 Å", "Tl": "8 Ac at 3.64 Å and 4 Ca at 3.77 Å [cuboctahedron]", "N": "2 Ca at 2.48 Å and 4 Ac at 2.67 Å [NCa₂Ac₄ octahedron]"}, "lowest_mixture_of_other_formulas": [{"formula": "Ac3TlN", "space_group": "Pm-3m", "share_of_atoms": 0.5, "formation_energy_eV_per_atom": -0.836, "structure_is_from": "OQMD"}, {"formula": "Ca2AcTlN", "space_group": "P4/mmm", "share_of_atoms": 0.5, "formation_energy_eV_per_atom": -0.854, "structure_is_from": "Alexandria"}], "energy_above_that_mixture_meV_per_atom": -41}, "structure": {"cell": {"a": 5.332, "c": 4.956}, "sites": [["Ca", "1a", 0, 0, 0], ["Ac", "2e", 0, 0.5, 0.5], ["Tl", "1c", 0.5, 0.5, 0], ["N", "1b", 0, 0, 0.5]], "relaxed_in": "r²SCAN+rVV10", "before_relaxation": {"source": "a calculated one from the Alexandria database", "space_group": "P4/mmm", "cell": {"a": 5.366, "c": 5.003}, "sites": [["Ca", "1a", 0, 0, 0], ["Ac", "2e", 0, 0.5, 0.5], ["Tl", "1c", 0.5, 0.5, 0], ["N", "1b", 0, 0, 0.5]]}}, "notes_on_the_results": {"notes": ["The relaxed crystal is itself among the listed phases, one from Alexandria.", "No lower state came from starting with parallel spins.", "It has no gap, as the valence and conduction bands overlap, by at least 0.61 eV.", "With spin–orbit coupling it has no gap, as the valence and conduction bands overlap by at least 0.49 eV. Without it there is none, as they overlap by at least 0.61 eV. The two overlaps come from different k-points, so a change in them needn't all be the coupling's."]}, "run_times": {"relaxation_and_ground_state": ["The learned potential PET-MAD, first guess at the structure, which DFT may not use (5 atoms): 13 s on 4 vCPUs (AMD EPYC).", "Our DFT code, r²SCAN+rVV10 single point, 5 runs (5 atoms): from 10 s (250 k-points, light settings) to 39 s (250 k-points, spin-polarised, light settings) on 4 vCPUs (Intel Xeon), summing to 2.0 min.", "Our DFT code, r²SCAN+rVV10 relaxation (5 atoms, 250 k-points, 3 steps): 32 s on 4 vCPUs (Intel Xeon).", "Our DFT code, r²SCAN+rVV10 single point with band energies, 3 runs (5 atoms, 320 k-points): from 19 s (bands at 6 k-points) to 25 s (bands at 9 k-points) on 4 vCPUs (Intel Xeon), summing to 65 s.", "Our DFT code, r²SCAN+rVV10 single point with band energies (5 atoms, 320 k-points, bands at 486 k-points): 13 s on 16 vCPUs (AMD EPYC).", "Our DFT code, r²SCAN+rVV10 single point with density of states (5 atoms, 128 k-points, 1,024-point k-mesh for the density of states): 22 s on 4 vCPUs (Intel Xeon).", "Our DFT code, r²SCAN+rVV10+SOC single point with density of states (5 atoms, 128 k-points, 1,024-point k-mesh for the density of states): 44 s on 16 vCPUs (Intel Xeon).", "Our DFT code, r²SCAN+rVV10+SOC single point with band energies (5 atoms, 128 k-points, bands at 13 k-points): 49 s on 4 vCPUs (Intel Xeon).", "Together these used 35 vCPU-minutes."]}}